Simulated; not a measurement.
{"formula": "BaBiO2Br", "space_group": "Cmcm", "property": "effective masses", "method": {"name": "r²SCAN without spin–orbit coupling or phonons, as the bare bands' conductivity masses, averaged over each edge's carriers at 300 K", "program": "The DFT code and BoltzTraP2 26.3.1", "known_error": "Without spin–orbit coupling, masses in compounds of Tl, Pb, Bi, Po or At can be far off, and in our tests on two lead chalcogenides were about four times the measured ones or more."}, "notes": ["A carrier's mass is the harmonic mean over directions.", "The distance to the next band is the least at one k-point, among the states within 0.1 eV of the edge.", "Spin–orbit coupling on its heavy atoms can change the masses markedly.", "Values are capped at 50 mₑ. A heavier mass is only rough, and the interpolation's noise can make it far too light.", "Coordinates of k are in the reciprocal axes of the conventional cell.", "The remaining notes are on the crystal's structure and ground state.", "With spin–orbit coupling a gap in r²SCAN is usually too narrow, so it needn't be nearer the real one than the gap without."], "structure": {"cell": {"a": 5.997, "b": 13.485, "c": 5.777}, "sites": [["Ba", "4c", 0, 0.1115, 0.25], ["Bi", "4c", 0, 0.4272, 0.25], ["O", "8e", 0.276, 0, 0], ["Br", "4c", 0, 0.7532, 0.25]], "relaxed_in": "r²SCAN", "starting_structure": "a calculated one from the Materials Project"}, "values": {"electron_mass_mₑ": 0.8, "electron_masses_by_direction_mₑ": {"along c": 0.48, "along a": 0.88, "along b": 1.9}, "electron_density_of_states_mass_mₑ": 1.6, "effective_density_of_conduction_states_at_300_K_per_cm3": 5.3e+19, "conduction_bottom_at": "near k = (0.34, 0, 0)", "distance_to_the_next_conduction_band_eV": 0.4, "hole_mass_mₑ": 2.7, "hole_masses_by_direction_mₑ": {"along a": 1.3, "along c": 3.3, "along b": "over 50"}, "hole_density_of_states_mass_mₑ": 5.7, "effective_density_of_valence_states_at_300_K_per_cm3": 3.4e+20, "valence_top_at": "zone-boundary point k = (0.5, 0.5, 0)", "distance_to_the_next_valence_band_eV": 0.48}, "ground_state": {"method": "r²SCAN", "program": "dft", "energy_above_hull_meV_per_atom": 0, "magnetic_order": "none"}, "notes_on_the_results": {"notes": ["Holes, whose edge lies at the zone-boundary point k = (0.5, 0.5, 0): 1.26 mₑ along a, 3.32 along c and 130 along b, with a harmonic mean of 2.73. Their density-of-states mass, with all bands and valleys, is 5.68 mₑ. At the edge's own wavevector, the next band lies 0.55 eV lower. Among the states within 0.1 eV of the edge, that vertical distance falls to about 0.48 eV.", "The remaining notes are on the crystal's structure and ground state.", "Without spin–orbit coupling, a wide gap in r²SCAN of an oxide of Bi is typically within about 10% of the measured edge of absorption."]}, "run_times": {"this_property": ["r²SCAN single point with band energies, 2 runs (10 atoms, 48 k-points): 6 s (bands at 1 k-point) and 14 s (bands at 50 k-points) on 4 vCPUs (AMD EPYC).", "r²SCAN single point with band energies, 4 runs (10 atoms, 48 k-points): from 9 s (bands at 253 k-points) to 12 s (bands at 320 k-points) on 16 vCPUs, summing to 42 s.", "BoltzTraP2, band interpolation and Boltzmann transport (10 atoms, 4 bands, 525 irreducible k-points): 3 s on 4 vCPUs (Intel Xeon).", "Together these used 13 vCPU-minutes."]}}